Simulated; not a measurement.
{"formula": "Na3POS3", "space_group": "Cmc2_1", "property": "spontaneous polarisation and its reversal", "method": {"name": "r²SCAN, by the Berry phase along a path from a relaxed non-polar structure, at 0 K", "program": "The DFT code, with our own scripts for that structure, the path, the branch and the barrier", "known_error": "No measurement tests this route's polarisation, but those of 22 ferroelectric phases were typically 28% from the measured ones in our tests."}, "notes": ["The polarisation by this route is the change from the reference, a non-polar structure halfway to the reversed crystal, on the one branch that the Berry phase follows over 10 points of a path from there to the crystal, which are interpolated and not relaxed. It is the charge that this route carries, and one that moves other atoms, or turns whole molecules, can give another size or the opposite sign.", "The reference was relaxed with its symmetry held, and is given with its own axes, origin and order of sites.", "The shifts of the crystal's sites run from the reference to the crystal, and are measured from the mean of the O atoms.", "The reference is the top of the path. Another route could be easier.", "The ideal field comes from the path's steepest slope of the energy against the polarisation, with the whole crystal turning over at once. Real crystals switch at far lower fields, by moving the walls between domains, if they don't break down first.", "The remaining notes are on the crystal's structure and ground state.", "The gap in r²SCAN is typically 20 to 30% too narrow, by our tests."], "caution": "Some of these results are doubtful; see the notes after them.", "values": {"spontaneous_polarisation_μC_per_cm2": null, "switching_barrier_upper_bound_meV_per_atom": 552, "polar_well_depth_upper_bound_meV_per_atom": null, "ideal_switching_field_upper_bound_MV_per_cm": 212, "polarisation_by_this_route_μC_per_cm2": 46.5, "its_components_along_the_axes_μC_per_cm2": {"c": -46.5}, "quanta_between_branches_μC_per_cm2": {"c": 29.1}, "shifts_along_the_polarisation_Å": {"Na1": 1.04, "Na2": 0.77, "P": 1.42, "O": 0.0, "S1": 0.92, "S2": 0.67}, "reference_band_gap_eV": 0.84, "reference_energy_above_the_crystal_meV_per_atom": 552, "reference_structure": {"space_group": "Cmcm", "cell": {"a": 10, "b": 11.969, "c": 5.365}, "sites": [["Na", "4c", 0, 0.1202, 0.25], ["Na", "8g", 0.1933, 0.3723, 0.25], ["P", "4c", 0, 0.7052, 0.25], ["O", "4c", 0, 0.2961, 0.25], ["S", "4c", 0, 0.8756, 0.25], ["S", "8g", 0.1767, 0.6292, 0.25]]}}, "structure": {"cell": {"a": 9.51, "b": 11.568, "c": 5.89}, "sites": [["Na", "4a", 0, 0.1293, 0], ["Na", "8b", 0.202, 0.3825, 0.0459], ["P", "4a", 0, 0.2942, 0.4355], ["O", "4a", 0, 0.3033, 0.1765], ["S", "4a", 0, 0.1199, 0.5208], ["S", "8b", 0.1792, 0.3674, 0.5626]], "relaxed_in": "r²SCAN", "starting_structure": "a measured one from the Crystallography Open Database"}, "ground_state": {"method": "r²SCAN", "program": "dft", "energy_above_hull_meV_per_atom": 0, "magnetic_order": "none"}, "notes_on_the_results": {"notes": ["The polarisation is given as this route's and not as the crystal's, since the route breaks covalent bonds of O and P, and so doesn't show that a field could reverse the crystal.", "The path has a gap at every point that was calculated.", "The reference lies so high that it says little of how firmly the crystal is polar, and no depth is given for the polar well.", "The search went on to far references, which take a large shear, or a shift of over 1.2 Å for some atom or 0.56 Å as a root mean square, but any that DFT was given couldn't be relaxed, or changed too far as it relaxed."]}, "run_times": {"this_property": ["r²SCAN relaxation (16 atoms, 32 k-points, 7 steps): 24 s on 4 vCPUs (AMD EPYC).", "r²SCAN relaxation, 3 runs (16 atoms): from 5 s (54 k-points, 2 steps) to 23 s (30 k-points, 24 steps) on 16 vCPUs (AMD EPYC), summing to 40 s.", "r²SCAN single point, 2 runs (16 atoms): 25 s (144 k-points) and 30 s (128 k-points) on 4 vCPUs (AMD EPYC).", "r²SCAN single point with band energies (16 atoms, 80 k-points, bands at 91 k-points): 11 s on 16 vCPUs (AMD EPYC).", "r²SCAN single point with band energies, 2 runs (16 atoms, 80 k-points): 16 s (bands at 7 k-points) and 19 s (bands at 20 k-points) on 4 vCPUs (AMD EPYC).", "r²SCAN single point with Berry-phase polarisation, 12 runs (16 atoms, 175 k-points): 52 s to 3.0 min each on 4 vCPUs (AMD EPYC), summing to 16 min.", "Together these used 87 vCPU-minutes."]}}